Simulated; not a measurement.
{"formula": "AlP2O6F", "space_group": "C2/c", "property": "effective masses", "method": {"name": "r²SCAN without spin–orbit coupling or phonons, as the bare bands' conductivity masses, averaged over each edge's carriers at 300 K", "program": "The DFT code and BoltzTraP2 26.3.1", "known_error": "In our tests against HSE06 with spin–orbit coupling, r²SCAN's mean masses were 8% off for the electrons of 12 semiconductors and 13% off for the holes of nine, which were mostly too light."}, "notes": ["A carrier's mass is the harmonic mean over directions.", "The distance to the next band is the least at one k-point, among the states within 0.1 eV of the edge.", "Coordinates of k are in the reciprocal axes of the conventional cell.", "The remaining notes are on the crystal's structure and ground state.", "The gap in r²SCAN is typically 20 to 30% too narrow, by our tests."], "structure": {"cell": {"a": 10.874, "b": 11.795, "c": 4.139, "beta": 111.33}, "sites": [["Al", "4e", 0, 0.231, 0.25], ["P", "8f", 0.237, 0.4183, 0.5657], ["O", "8f", 0.1257, 0.1187, 0.366], ["O", "8f", 0.1282, 0.3412, 0.3722], ["O", "8f", 0.2168, 0.4562, 0.9073], ["F", "4e", 0, 0.7678, 0.25]], "relaxed_in": "r²SCAN", "starting_structure": "a calculated one from the Alexandria database"}, "values": {"electron_mass_mₑ": 0.54, "electron_masses_by_direction_mₑ": {"at 4° from [10−1]": 0.55, "across that direction": 0.54}, "electron_density_of_states_mass_mₑ": 0.54, "effective_density_of_conduction_states_at_300_K_per_cm3": 9.8e+18, "conduction_bottom_at": "Γ", "distance_to_the_next_conduction_band_eV": 1.73, "hole_mass_mₑ": 2.6, "hole_masses_by_direction_mₑ": {"at 2° from the normal to the bc plane": 1.2, "along b": 3.9, "at 2° from c": 31}, "hole_density_of_states_mass_mₑ": 5.0, "effective_density_of_valence_states_at_300_K_per_cm3": 2.8e+20, "valence_top_at": "zone-boundary point k = (0, 1, 0)", "distance_to_the_next_valence_band_eV": 0.11}, "ground_state": {"method": "r²SCAN", "program": "dft", "energy_above_hull_meV_per_atom": 89, "magnetic_order": "none"}, "run_times": {"this_property": ["r²SCAN single point with band energies, 5 runs (20 atoms, 36 k-points): from 9 s (bands at 65 k-points) to 22 s (bands at 297 k-points) on 16 vCPUs (AMD EPYC), summing to 75 s.", "BoltzTraP2, band interpolation and Boltzmann transport (20 atoms, 5 bands, 524 irreducible k-points): 6 s on 4 vCPUs (AMD EPYC).", "Together these used 20 vCPU-minutes."]}}